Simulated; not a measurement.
{"material": "amorphous B₄₇N₄₁C₇H₅ at 2.951 g/cm³", "nominal_atomic_percent": {"B": 47.0, "C": 7.0, "H": 5.0, "N": 41.0}, "how_its_cells_were_made": "Learned potentials (NEPs) cooled 6 melts of about 104 atoms (starting temperature 4000 K) at 35 to 140 K/ps, at the stated density. Of several coolings of each, the amorphous one of lowest energy was annealed by the learned potential PET-MAD. The amorphous ones were 4 from NEP89. VASP, in r²SCAN+rVV10 without spin, then relaxed each glass's atoms at 0 K. Springs hindered gas molecules from forming while it was hot. The density is an input. So fast a quench leaves far more dangling bonds than a real film has, and the composition may really crystallise or unmix.", "cell": "Number 3 of 4. One cell's values scatter about the glass's.", "atoms_in_the_cell": {"B": 49, "C": 7, "H": 6, "N": 43}, "structure": {"method": "A learned potential's quench, last relaxed in r²SCAN+rVV10 by our DFT code.", "cubic_cell_side_angstrom": 8.827, "positions_angstrom": {"B": [[3.27, 6.15, 1.34], [2.29, 8.62, 0.86], [8.08, 5.68, 2.87], [8.12, 6.35, 0.0], [8.03, 5.64, 6.32], [6.64, 0.96, 7.72], [4.97, 0.68, 0.91], [8.23, 8.13, 6.19], [2.6, 0.29, 3.06], [0.55, 7.47, 2.15], [6.52, 6.77, 4.35], [7.21, 2.14, 1.14], [3.44, 7.02, 7.89], [5.24, 6.26, 6.3], [1.46, 7.16, 8.62], [1.53, 6.82, 5.93], [7.58, 3.81, 1.22], [6.51, 1.92, 3.56], [6.79, 7.66, 1.73], [3.68, 3.77, 6.77], [7.69, 2.86, 7.63], [4.14, 0.43, 7.4], [5.49, 5.37, 2.52], [1.36, 2.71, 6.65], [1.55, 6.06, 3.47], [4.29, 3.34, 4.21], [6.02, 7.79, 7.94], [5.57, 5.96, 0.13], [5.16, 8.51, 3.3], [3.72, 1.62, 5.78], [5.99, 2.86, 5.87], [1.21, 2.86, 0.34], [5.36, 3.0, 8.42], [1.47, 0.4, 5.64], [1.55, 4.93, 7.6], [0.06, 2.07, 2.67], [0.97, 5.11, 1.35], [8.3, 1.75, 5.34], [3.12, 1.64, 8.23], [1.98, 2.16, 4.12], [3.14, 4.28, 2.83], [2.62, 1.94, 1.93], [0.48, 0.92, 8.35], [3.69, 5.85, 4.58], [6.05, 0.24, 5.49], [1.9, 4.32, 4.99], [3.62, 8.11, 5.18], [3.2, 3.92, 0.37], [0.38, 3.76, 4.62]], "C": [[5.1, 3.0, 1.92], [6.67, 4.23, 5.28], [7.54, 4.2, 8.49], [6.02, 4.43, 0.09], [6.51, 5.77, 5.63], [8.16, 4.23, 5.55], [8.64, 2.92, 6.34]], "H": [[4.28, 4.8, 6.82], [3.56, 5.06, 0.25], [3.31, 8.24, 7.45], [7.92, 8.16, 2.0], [4.86, 7.21, 1.68], [6.52, 4.12, 4.2]], "N": [[3.57, 3.31, 1.73], [4.93, 6.64, 7.73], [5.96, 4.17, 1.7], [2.15, 4.0, 6.52], [0.07, 0.48, 5.77], [1.58, 4.26, 0.18], [2.74, 3.43, 3.99], [2.19, 8.08, 5.57], [4.43, 2.9, 5.66], [6.23, 2.4, 7.3], [1.55, 2.0, 8.01], [7.51, 1.68, 2.53], [0.51, 6.54, 0.83], [5.19, 2.51, 3.26], [4.37, 4.91, 3.61], [4.49, 0.39, 5.92], [6.7, 6.27, 2.91], [7.89, 1.43, 8.56], [6.71, 1.68, 5.02], [3.78, 8.55, 3.67], [8.28, 5.32, 7.83], [5.34, 0.24, 8.34], [8.54, 4.59, 2.09], [2.25, 1.66, 5.54], [2.19, 5.82, 4.74], [5.59, 8.56, 1.93], [2.89, 7.22, 0.47], [0.03, 6.89, 6.09], [5.58, 2.11, 0.91], [2.26, 5.44, 2.27], [4.73, 6.18, 1.48], [0.46, 2.32, 4.03], [6.84, 8.5, 6.76], [3.82, 3.05, 8.13], [0.26, 6.63, 3.32], [4.24, 6.78, 5.44], [6.84, 7.02, 0.29], [2.05, 6.35, 7.39], [1.63, 8.41, 2.24], [3.3, 0.98, 0.88], [1.21, 8.59, 8.59], [1.13, 2.25, 1.64], [6.14, 8.15, 4.34]]}}, "density": {"method": "It's an input.", "g_per_cm3": 2.95}, "pressure": {"method": "The static pressure at that density, in r²SCAN+rVV10 by our DFT code.", "known_error": "It was within 1.5 GPa of VASP's in 19 films. It depends on the quench, and isn't a prediction of a deposited film's stress.", "gpa": 5.0}, "thermal_conductivity": {"method": "Calculated by the harmonic theory of Allen and Feldman, in r²SCAN+rVV10 without spin, by our plane-wave PAW DFT code. That relaxed the cell's atoms again at its volume, to 0.003 eV/Å, and found its force constants by perturbation theory, at 500 eV and the k-point (¼, ¼, ¼). They were interpolated to 4×4×4 wavevectors, with the long-ranged forces of the Born charges. A mode's diffusivity sums its couplings to the others by the heat flux, and we gave that sum's delta function a Gaussian's standard deviation of 2.5 meV, which is four spacings of the lower half of the modes. The modes have Bose–Einstein statistics, and the structure is frozen at every temperature. Anharmonicity, the long free paths of sound waves, any electrons' heat and a film's interfaces are left out.", "known_error": "It failed its check, and can read far too low. For 17 films of silicon nitride, silicon and carbon at room temperature, it gave a median 0.7 of the measured value, and 0.4 to 1.0 for eight in ten. It told them apart no better than one constant does. Hydrogenated silicon came out at a third of the measured value, and a bulk diamond-like carbon at under a tenth. Three carbon films read 0.8 to 1.5 at room temperature, and 0.4 to 0.9 at 100 K.", "cautions": ["Some of these results are doubtful; see the notes after them."], "at_300_k_w_per_m_k": 2.04, "along_x_y_and_z_at_300_k_w_per_m_k": [2.26, 1.92, 1.96], "by_temperature_w_per_m_k": {"100 K": 0.457, "150 K": 0.879, "200 K": 1.31, "250 K": 1.71, "300 K": 2.04, "400 K": 2.55, "500 K": 2.88, "600 K": 3.11}, "notes_on_the_results": {"cautions": ["In this cell, halving or doubling the Gaussian changes the value at 300 K by 11%.", "In this cell, halving or doubling the Gaussian changes the value at 100 K by 35%."]}}, "dielectric_response": {"method": "Perturbation theory in r²SCAN+rVV10 by our DFT code, on a shifted 2×2×2 mesh, with the ions' part from the harmonic modes at Γ. One soft mode can dominate that part in a cell.", "known_error": "These weren't checked against measurements, and defect levels in a quenched cell's gap can inflate them. In 16 cells the electronic constant was a median 7% above that of a method in VASP, and the static one 11%.", "electronic_dielectric_constant": 5.3, "static_dielectric_constant": 9.52, "mean_born_charges_e": {"B": 2.01, "C": -0.51, "H": -0.27, "N": -2.17}}, "notes_on_the_results": {"remarks": ["2 of the 6 melts ended with crystallites or stacked layers, and are left out."]}, "run_times": ["r²SCAN+rVV10 relaxation, perturbation theory with a field and Allen–Feldman sums in our DFT code (105 atoms): 417 s on 16 vCPUs (Intel Xeon)."]}